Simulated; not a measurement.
{"formula": "Ca2Mn2O2SeS", "space_group": "Cm", "property": "phonon spectrum", "method": {"name": "harmonic phonons by finite displacements in r²SCAN", "program": "The DFT code for the forces and phonopy 4.13 for the interpolation, with our own scripts for the force constants and sums", "known_error": "In our tests of r²SCAN on magnetic insulators, mostly with a U, the highest optical frequency at Γ, without any longitudinal shift, was typically 1% from the measured one and at worst 35% (17 crystals), and the entropy, which lacks the spins' part, up to 22% too low (4)."}, "notes": ["The force constants are from frozen waves at 8 distinct wavevectors, on a superlattice that is at least 7 Å across.", "Its magnetic state has less symmetry than its space group, as has any distortion that comes with it, which can split modes, and where it makes two kinds of one named point, the softer is listed.", "The LO–TO splitting is from Born charges and ε∞ found by perturbation theory with PBEsol+U, on the crystal as relaxed in PBEsol+U, with a U of 3.9 eV on Mn, so the longitudinal modes and the highest frequency are less sure than the rest.", "The optical frequencies at Γ are without the shift of the longitudinal modes.", "On a superlattice under 10 Å across the displacements may be off by 5% or more, since it has few of the long waves on which they rest.", "The sums over the modes are given whether or not the crystal survives to each temperature, and leave out anharmonicity, thermal expansion and the spins' part.", "An instability between the calculated wavevectors could be missed, as could a weak one to a uniform strain.", "The Debye temperature is that of a Debye spectrum with the same mean frequency, and can lie far from the usual one, which rests on the sound waves.", "The dispersion's lines are in the reciprocal axes of the conventional cell, and run from Γ up to the wave that doubles the primitive cell. A point with * is interpolated, which is least sure for the lowest branches, and can make a real mode imaginary. At ζ = 0 the longitudinal modes have their shift for that direction. On a superlattice under 10 Å across, a low mode with * can be off by half or more, as one was in our test of HfVGe. The moments make some equivalent directions unlike. Each line is only one of those, and its indices don't say which.", "Wavevectors q are in the reciprocal axes of the conventional cell.", "The remaining notes are on the crystal's structure and ground state.", "r²SCAN can choose the wrong magnetic order, or give one to a crystal that really has none."], "caution": "The crystal's structure or ground state is in some doubt; see the notes after the results.", "values": {"has_imaginary_modes": false, "highest_frequency_cm-1": 585, "optical_frequencies_at_gamma_cm-1": [68, 97, 98, 125, 152, 156, 164, 181, 195, 197, 217, 222, 251, 257, 259, 323, 346, 395, 452, 512, 539], "highest_longitudinal_frequency_at_gamma_cm-1": 585, "frequencies_at_zone_boundary_cm-1": {"q = (0, 0, 1/2)": [51, 60, 65, 74, 116, 117, 136, 144, 153, 166, 179, 195, 198, 208, 251, 258, 264, 269, 322, 346, 413, 452, 536, 563], "q = (1, 0, 0)": [56, 68, 70, 79, 94, 122, 127, 136, 144, 150, 170, 198, 202, 223, 225, 251, 261, 288, 323, 347, 413, 459, 521, 575], "q = (1/2, 1/2, 0)": [73, 88, 92, 103, 110, 129, 140, 154, 160, 176, 188, 196, 207, 228, 243, 256, 277, 299, 357, 378, 379, 433, 505, 528], "q = (1, 0, 1/2)": [74, 76, 86, 92, 115, 126, 128, 135, 144, 165, 185, 198, 206, 220, 235, 251, 256, 270, 323, 346, 421, 459, 540, 572], "q = (1/2, 1/2, 1/2)": [82, 88, 102, 108, 128, 143, 146, 153, 162, 169, 191, 198, 214, 226, 244, 265, 282, 290, 350, 373, 384, 426, 509, 538]}, "dispersion_cm-1": {"(ζ, 0, 0)": {"ζ = 0": [0, 0, 0, 68, 98, 98, 125, 153, 156, 166, 183, 195, 202, 222, 228, 251, 259, 289, 323, 346, 402, 466, 514, 582], "ζ = 1/4*": [17, 21, 34, 73, 96, 98, 124, 153, 154, 166, 180, 196, 202, 222, 228, 251, 259, 288, 323, 346, 403, 465, 515, 581], "ζ = 1/2*": [33, 40, 64, 83, 91, 95, 124, 150, 151, 167, 171, 197, 202, 222, 227, 251, 260, 288, 323, 347, 407, 463, 518, 579], "ζ = 3/4*": [47, 58, 75, 87, 87, 107, 126, 144, 147, 158, 170, 198, 202, 223, 225, 251, 261, 288, 323, 347, 412, 460, 520, 576], "ζ = 1": [56, 68, 70, 79, 94, 122, 127, 136, 144, 150, 170, 198, 202, 223, 225, 251, 261, 288, 323, 347, 413, 459, 521, 575]}, "(0, ζ, 0)": {"ζ = 0": [0, 0, 0, 68, 97, 98, 125, 152, 158, 163, 181, 197, 202, 217, 222, 257, 259, 269, 332, 395, 418, 452, 512, 539], "ζ = 1/4*": [57, 66, 86, 91, 97, 118, 138, 155, 169, 175, 182, 195, 202, 211, 229, 249, 258, 285, 348, 385, 406, 443, 508, 532], "ζ = 1/2*": [74, 87, 91, 103, 110, 129, 140, 153, 161, 174, 190, 196, 206, 228, 243, 255, 277, 298, 357, 377, 380, 433, 505, 528], "ζ = 3/4*": [57, 67, 81, 89, 104, 118, 137, 157, 171, 181, 192, 198, 210, 215, 226, 252, 257, 279, 347, 371, 396, 446, 512, 543], "ζ = 1": [56, 68, 70, 79, 94, 122, 127, 136, 144, 150, 170, 198, 202, 223, 225, 251, 261, 288, 323, 347, 413, 459, 521, 575]}, "(0, 0, ζ)": {"ζ = 0": [0, 0, 0, 68, 97, 98, 125, 152, 156, 164, 181, 195, 204, 217, 241, 251, 259, 278, 323, 346, 420, 457, 531, 562], "ζ = 1/8*": [18, 19, 42, 69, 96, 100, 127, 151, 155, 162, 182, 195, 203, 216, 244, 251, 260, 277, 323, 346, 419, 456, 531, 562], "ζ = 1/4*": [35, 36, 65, 83, 89, 107, 131, 145, 155, 161, 185, 195, 201, 213, 250, 251, 262, 273, 323, 346, 417, 455, 533, 563], "ζ = 3/8*": [46, 51, 65, 80, 109, 113, 135, 141, 154, 164, 185, 195, 197, 210, 251, 255, 264, 270, 323, 346, 414, 453, 535, 563], "ζ = 1/2": [51, 60, 65, 74, 116, 117, 136, 144, 153, 166, 179, 195, 198, 208, 251, 258, 264, 269, 322, 346, 413, 452, 536, 563]}}, "density_of_states": {"bin_width_cm-1": 40, "percent_of_modes": [0, 7, 15, 13, 15, 11, 12, 2, 5, 5, 4, 2, 3, 5, 1]}, "mean_frequency_cm-1": 235, "mean_frequency_by_element_cm-1": {"Ca": 194, "Mn": 178, "O": 391, "Se": 139, "S": 214}, "debye_temperature_of_the_mean_frequency_K": 450, "widest_gap_cm-1": 36, "branch_groups": [{"branches": 18, "range_cm-1": [0, 299], "kinetic_energy_percent": {"Ca": 31, "Mn": 30, "Se": 17, "S": 16}}, {"branches": 4, "range_cm-1": [322, 469], "kinetic_energy_percent": {"O": 81}}, {"branches": 2, "range_cm-1": [505, 585], "kinetic_energy_percent": {"O": 87, "Mn": 12}}], "zero_point_energy_meV_per_atom": 43.7, "vibrational_free_energy_meV_per_atom": {"50 K": 43, "100 K": 41, "200 K": 26, "298 K": 2, "600 K": -113, "1000 K": -323}, "vibrational_entropy_J_per_K_mol_atoms": {"50 K": 2.4, "100 K": 8.4, "200 K": 19.5, "298 K": 27.7, "600 K": 44.0, "1000 K": 56.5}, "isochoric_heat_capacity_J_per_K_mol_atoms": {"50 K": 5.2, "100 K": 12.3, "200 K": 19.3, "298 K": 21.9, "600 K": 24.1, "1000 K": 24.6}, "isochoric_specific_heat_at_298_K_J_per_g_K": 0.527, "mean_on_site_force_constant_N_per_m": {"Ca": 101, "Mn": 144, "O": 160, "Se": 106, "S": 96}, "rms_displacement_along_one_axis_at_298_K_Å": {"Ca": 0.097, "Mn": 0.105, "O": 0.097, "Se": 0.097, "S": 0.098}, "rms_displacement_along_one_axis_at_0_K_Å": {"Ca": 0.051, "Mn": 0.049, "O": 0.059, "Se": 0.044, "S": 0.054}, "rms_displacement_by_axis_at_298_K_Å": {"Ca": {"a": 0.104, "b": 0.09, "c": 0.097}, "Mn": {"a": 0.102, "b": 0.106, "c": 0.107}, "O": {"a": 0.096, "b": 0.098, "c": 0.098}, "Se": {"a": 0.107, "b": 0.093, "c": 0.091}, "S": {"a": 0.106, "b": 0.091, "c": 0.097}}}, "structure": {"cell": {"a": 13.447, "b": 3.821, "c": 5.857, "beta": 89.86}, "sites": [["Ca", "2a", 0, 0, 0], ["Ca", "2a", 0.3273, 0, 0.4977], ["Mn", "2a", 0.6029, 0, 0.596], ["Mn", "2a", 0.711, 0, 0.115], ["O", "2a", 0.5892, 0, 0.9367], ["O", "2a", 0.7339, 0, 0.4481], ["Se", "2a", 0.3263, 0, 0.9927], ["S", "2a", -0.0029, 0, 0.4937]], "relaxed_in": "r²SCAN", "starting_structure": "a calculated one from the Open Quantum Materials Database"}, "ground_state": {"method": "r²SCAN", "program": "dft", "energy_above_hull_meV_per_atom": 0, "magnetic_order": "antiferromagnetic"}, "notes_on_the_results": {"notes": ["The zone's boundary is listed only where a wave doubles the cell. The softest mode there has 44% of its kinetic energy on Se, 36% on Mn and 15% on Ca, and moves the atoms mostly along a.", "The forces are those of its calculated antiferromagnetic order at 0 K.", "The remaining notes are on the crystal's structure and ground state.", "Without a U, the gap in r²SCAN of a compound with moments on an open d shell can be several times too narrow."]}, "run_times": {"this_property": ["r²SCAN single point, 226 runs (spin-polarised): from 28 s (16 atoms, 96 k-points) to 2.7 min (32 atoms, 48 k-points) on 16 vCPUs, summing to 5.1 h.", "PBEsol+U single point (16 atoms, 36 k-points, spin-polarised): 69 s on 4 vCPUs (Intel Xeon).", "PBEsol+U single point (16 atoms, 144 k-points, spin-polarised): 28 s on 16 vCPUs (Intel Xeon).", "PBEsol+U relaxation (16 atoms, 36 k-points, spin-polarised, 6 steps): 19 s on 16 vCPUs (Intel Xeon).", "PBEsol+U single point with band energies, 2 runs (16 atoms, 144 k-points, spin-polarised): 31 s (bands at 17 k-points) and 70 s (bands at 145 k-points) on 16 vCPUs (Intel Xeon).", "PBEsol+U DFPT permittivity and Born charges with their ground state (16 atoms, 48 k-points, further k-points of its own for the field's response, spin-polarised): 1.9 min on 16 vCPUs (Intel Xeon).", "phonopy, phonon spectrum and thermal properties from given force constants (8 atoms): 3 s on 4 vCPUs (Intel Xeon).", "phonopy, phonon density of states from given force constants (8 atoms): 2 s on 4 vCPUs (Intel Xeon).", "phonopy, phonon dispersion from given force constants (8 atoms): 1 s on 4 vCPUs (Intel Xeon).", "Together these used 84 vCPU-hours."]}}